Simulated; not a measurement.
{"formula": "AgPN2", "space_group": "I-42d", "property": "Raman spectrum", "method": {"name": "harmonic modes at Γ, from force constants, Born charges and Raman tensors by perturbation theory in r²SCAN, with Placzek's formula for a powder's areas at 532 nm and 300 K, off resonance", "program": "The DFT code, with our own scripts for the modes, their symmetries and their areas", "known_error": "In our tests on 40 insulators, half of 110 measured Raman lines were met within 1.4%, and nine in ten within 7%; the line of largest area was the one that is measured strongest in 8 of 10 crystals (whose spectra we took from memory), and no efficiency was set against a measured one."}, "notes": ["Strongest means of largest area. Widths aren't calculated, and a narrow line may stand taller.", "Only a few kinds of bond are examined in naming a mode's motion, so it may also stretch others.", "Stability away from Γ wasn't calculated.", "The remaining notes are on the crystal's structure and ground state.", "The gap in r²SCAN is typically 20 to 30% too narrow, by our tests."], "structure": {"cell": {"a": 4.868, "c": 7.447}, "sites": [["Ag", "4a", 0, 0, 0], ["P", "4b", 0, 0, 0.5], ["N", "8d", 0.3785, 0.25, 0.125]], "relaxed_in": "r²SCAN", "starting_structure": "a calculated one from the Alexandria database"}, "values": {"lines_allowed_by_symmetry": 13, "strongest_line_cm-1": 510, "strongest_line_percent_of_area": 75, "strongest_line_efficiency_1e-9_per_cm_per_sr": 150, "total_efficiency_1e-9_per_cm_per_sr": 200, "lines": [{"frequency_cm-1": 97, "symmetry": "B1", "area_percent_of_strongest": "<1", "kinetic_energy_and_motion": "Ag 100%"}, {"frequency_cm-1": 99, "symmetry": "E", "area_percent_of_strongest": 1, "kinetic_energy_and_motion": "Ag 96%"}, {"frequency_cm-1": 136, "symmetry": "B2", "area_percent_of_strongest": "<1", "kinetic_energy_and_motion": "P 36%, Ag 35%, N 29%"}, {"frequency_cm-1": 170, "symmetry": "E", "area_percent_of_strongest": "<1", "kinetic_energy_and_motion": "P 35%, Ag 35%, N 29%"}, {"frequency_cm-1": 325, "symmetry": "E", "area_percent_of_strongest": "<1", "kinetic_energy_and_motion": "N 94%"}, {"frequency_cm-1": 488, "symmetry": "B2", "area_percent_of_strongest": 6, "kinetic_energy_and_motion": "N 71%, P 29%"}, {"frequency_cm-1": 510, "symmetry": "A1", "area_percent_of_strongest": 100, "kinetic_energy_and_motion": "N 100%"}, {"frequency_cm-1": 531, "symmetry": "E", "area_percent_of_strongest": 13, "kinetic_energy_and_motion": "P 52%, N 47%"}, {"frequency_cm-1": 573, "symmetry": "B1", "area_percent_of_strongest": "<1", "kinetic_energy_and_motion": "N 96%"}, {"frequency_cm-1": 664, "symmetry": "B1", "area_percent_of_strongest": 2, "kinetic_energy_and_motion": "P 96%"}, {"frequency_cm-1": 706, "symmetry": "E", "area_percent_of_strongest": "<1", "kinetic_energy_and_motion": "P 75%, N 25%; stretches P–N"}, {"frequency_cm-1": 1006, "symmetry": "E", "area_percent_of_strongest": 5, "kinetic_energy_and_motion": "N 84%, P 16%; stretches P–N"}, {"frequency_cm-1": 1006, "symmetry": "B2", "area_percent_of_strongest": 3, "kinetic_energy_and_motion": "N 84%, P 16%; stretches P–N"}], "optical_modes_by_where_symmetry_allows_them": {"Raman": "A1 + 3B1", "Raman and infrared": "3B2 + 6E", "neither Raman nor infrared": "2A2"}, "mean_electronic_permittivity": 5.52}, "ground_state": {"method": "r²SCAN", "program": "dft", "energy_above_hull_meV_per_atom": 114, "magnetic_order": "none"}, "notes_on_the_results": {"notes": ["In the vibration at 510 cm⁻¹, with the largest move of an atom taken as 0.1 Å, the first-order changes of length include +0.04 Å for P–N (1.64 Å long) and −0.08 Å for Ag–N (2.40 Å long).", "Polar modes are given at their transverse frequencies, with only the Raman area that is scattered within about 15 cm⁻¹ of those. Their longitudinal and oblique waves scatter at other frequencies, up to 1131 cm⁻¹, and are left out of the lines, the total and the shares."]}, "run_times": {"this_property": ["r²SCAN DFPT Γ-point phonons, permittivity and Born charges with their ground state (8 atoms, 5×5×5 k-mesh, further k-points of its own for the field's response): 36 s on 4 vCPUs (AMD EPYC).", "r²SCAN DFPT Raman tensors and χ⁽²⁾ with their ground state (8 atoms, 4×4×4 k-mesh, further k-points of its own for the field's response): 35 s on 16 vCPUs (AMD EPYC).", "Together these used 12 vCPU-minutes."]}}